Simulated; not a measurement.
{"formula": "La2AsSe", "space_group": "R-3m", "property": "optical response and colour of a metal", "method": {"name": "r²SCAN+rVV10", "program": "dft", "known_error": "In our tests on 21 metals, its reflectance near 633 nm missed the measured one by 4 percentage points in the median, but by 19 to 28 in copper, TiN and AuAl₂, and in an earlier test by 38 in VN."}, "notes": ["The spectrum is that of independent particles, without local fields or spin–orbit coupling. The free electrons' damping isn't calculated, but taken as 0.1 eV. The transitions between bands are smeared by 0.1 eV, and their lifetimes, which would smooth peaks and dips, are left out.", "A reflectance is a flat surface's at normal incidence, and the colour is that of its mirror reflection in daylight. They and ε are means over polarisations. The film is free-standing and has that mean ε, and the sunlight is AM1.5G. The sphere is far smaller than the wavelength, and a value for a range is a mean over photon energy. The dip is the lowest clear local minimum from 390 to 750 nm, and its place is only rough.", "r²SCAN+rVV10 misplaces the f levels of La, so the transitions from or to them are unreliable.", "The lowest plasmon is taken as the first energy at which ε₁ rises through zero with an ε₂ under 2, or under 5 if that zero is sharp. The strongest peak of energy loss can lie far higher."], "structure": {"cell": {"a": 4.333, "c": 21.245}, "sites": [["La", "6c", 0, 0, 0.2528], ["As", "3a", 0, 0, 0], ["Se", "3b", 0, 0, 0.5]], "relaxed_in": "r²SCAN+rVV10", "starting_structure": "a calculated one from the Alexandria database"}, "values": {"unscreened_plasma_energy_of_free_electrons_eV": 4.33, "polarisation_of_plasmon_and_onset": "none, as they are those of the mean ε", "lowest_plasmon_eV": 1.46, "interband_onset_eV": null, "width_of_clear_window_above_plasmon_eV": 0.53, "reflectance_percent": {"450 nm": 28, "550 nm": 25, "633 nm": 17, "650 nm": 15}, "permittivity_at_633_nm": {"ε1": 5.5, "ε2": 1.2}, "dip_in_reflectance": {"wavelength_nm": 390, "reflectance_percent": 24}, "interband_ε2": {"0.5 eV": 1.5, "0.75 eV": 0.67, "1 eV": 0.28, "1.25 eV": 0.18, "1.5 eV": 0.22, "2 eV": 1.0, "3 eV": 5.0, "5 eV": 7.8}, "colour_CIELAB": {"L*": 57, "a*": -10, "b*": -5, "C*": 11}, "sunlight_absorbed_by_an_opaque_piece_percent": 59, "daylight_through_a_10_nm_film_percent": 66, "width_of_hyperbolic_range_eV": 0.0, "absorption_of_a_small_sphere_in_water_um2_per_um3": {"400 to 700 nm": 8.9, "700 to 1350 nm": 22}, "mean_interband_ε2_from_800_to_2500_nm": 0.47}, "ground_state": {"method": "r²SCAN+rVV10", "program": "dft", "energy_above_hull_meV_per_atom": 0, "magnetic_order": "none"}, "notes_on_the_results": {"notes": ["With the transitions between bands, the lowest plasmon lies at 1.46 eV, where the mean ε₁ rises through zero and ε₂, with the free electrons' part, is 0.80. By axis, the lowest plasmons are: 1.46 eV across c and 1.47 eV along c.", "Up to 8 eV, the mean ε₂ of the transitions between bands has local peaks of 6.3 at 2.6 eV, 9.0 at 4.5 eV, 9.0 at 5.7 eV and 8.8 at 6.8 eV. It is already over 1 at 0.3 eV, the lowest energy that is looked at, so no onset is given. But it falls under 1 higher up. Counting only energies below 5 eV, it stays there longest from 0.64 eV, and that stretch ends at 2.00 eV. It stays under 1 from the plasmon up to 2.00 eV, which is a clear window of 0.53 eV.", "Between 0.5 and 5 eV, a small sphere of it in water absorbs with its most prominent peak at 1.26 eV, where its cross-section for each volume is 122 μm² per μm³ and ε is −3.5 + 1.1i. The sphere's plasmon needs ε₁ near −3.5 and a small ε₂.", "From 6.69 eV to 6.93 eV, ε₁ is negative for one polarisation and positive for another. But to count as hyperbolic it has to be larger in size than ε₂ in both, and no such range is 0.05 eV wide. Within that stretch it comes nearest at 6.84 eV, where ε is −1.0 + 8.9i across c and 1.1 + 8.7i along c."]}, "run_times": {"this_property": ["r²SCAN+rVV10 single point with independent-particle optics (4 atoms, 500 k-points, 83 bands, k·p interpolation between the k-points): 49 s on 4 vCPUs (AMD EPYC)."]}}